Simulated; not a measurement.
{"formula": "CaNiGe2", "space_group": "Cmcm", "property": "plasma frequency and Fermi velocity", "method": {"name": "r²SCAN", "program": "The DFT code and BoltzTraP2 26.3.1", "known_error": "In our tests on 28 metals, its plasma frequencies missed the measured ones by 13% in the median and were mostly too high, most of all in the magnets Fe and FeSn, at 1.7 and 2.6 times the measured."}, "notes": ["BoltzTraP2 interpolated the bands from 600 irreducible k-points. The sums over the Fermi surface are at 300 K, without spin–orbit coupling. The plasma frequency is Drude's, unscreened. All electrons are taken to have one mean free path λ, which isn't calculated. Correlations that make electrons heavier are left out."], "caution": "The crystal's structure or ground state is in some doubt; see the notes after the results.", "values": {"plasma_frequency_eV": 4.79, "rms_fermi_velocity_1e5_m_per_s": 6.15, "resistivity_times_mean_free_path_1e-16_ohm_m2": 13.9, "lowest_plasma_frequency_eV": 3.76, "highest_plasma_frequency_eV": 5.52, "resistivity_times_mean_free_path_along_best_axis_1e-16_ohm_m2": 10.5, "resistivity_times_mean_free_path_along_worst_axis_1e-16_ohm_m2": 20.8}, "structure": {"cell": {"a": 4.217, "b": 17.068, "c": 4.049}, "sites": [["Ca", "4c", 0, 0.1085, 0.25], ["Ni", "4c", 0, 0.3211, 0.25], ["Ge", "4c", 0, 0.457, 0.25], ["Ge", "4c", 0, 0.7505, 0.25]], "relaxed_in": "r²SCAN", "starting_structure": "a calculated one from the Materials Project"}, "ground_state": {"method": "r²SCAN", "program": "dft", "energy_above_hull_meV_per_atom": 0, "magnetic_order": "none"}, "notes_on_the_results": {"notes": ["The plasma frequency is 5.52 eV along c, 4.91 along a and 3.76 along b, with a root mean square of 4.79.", "The resistivity times λ is 10.5 × 10⁻¹⁶ Ω m² along c, 13.8 along a and 20.8 along b, with a harmonic mean of 13.9.", "The remaining notes are on the crystal's structure and ground state.", "Learned potentials relaxed some other structures of this formula and put them higher, and DFT didn't calculate them, so one may still be lower."]}, "run_times": {"this_property": ["r²SCAN single point with band energies (8 atoms, 320 k-points, bands at 102 k-points): 13 s on 4 vCPUs (AMD EPYC).", "r²SCAN single point with band energies, 4 runs (8 atoms, 320 k-points): from 8 s (bands at 320 k-points) to 16 s (bands at 600 k-points) on 16 vCPUs, summing to 46 s.", "BoltzTraP2, band interpolation and Boltzmann transport, 3 runs (8 atoms, 5 bands): from 6 s (102 irreducible k-points) to 7 s (600 irreducible k-points) on 4 vCPUs (AMD EPYC), summing to 20 s.", "Together these used 14 vCPU-minutes."]}}